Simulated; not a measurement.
{"material": "Al₀.₁₈₇₅Ga₀.₈₁₂₅N/Al₀.₈₇₅Ga₀.₁₂₅N on AlN(0001)", "family": "junctions of wurtzite nitrides and oxides", "design": {"substrate": "AlN", "face": "0001", "first": "Al0.1875Ga0.8125N", "second": "Al0.875Ga0.125N"}, "junction": "Al₀.₁₈₇₅Ga₀.₈₁₂₅N/Al₀.₈₇₅Ga₀.₁₂₅N on AlN(0001)", "substrate": "AlN", "face": "0001", "method": "VASP. Each layer is strained to the substrate's lattice and relaxed in r²SCAN+rVV10. Its band edges are HSE06's, plus the shift that spin–orbit coupling gives the valence edge in r²SCAN. A superlattice of the two, relaxed in r²SCAN, lines them up. An alloy's conduction edge is the centre of its lowest unfolded valley.", "check_against_measurements": {"summary": "Against ten measured wurtzite junctions, all with GaN or ZnO as one side, changes in the barrier for holes were worse than predicting none. That comes from ScAlN on GaN, which missed a second-hand value (Jin et al., 2020, as quoted by Lonergan et al., 2026) by 0.79 eV. Our DFT code gives the same barrier within 0.01, and the cause is unchecked. Scandium was left out of these rules after that was seen. The other nine missed by 0.07 on average, where their measured barriers average only 0.11 and none is over 0.25, so they miss the bar too. Of four barriers for electrons, two came out at about half the measured value, and one at over twice it. Larger barriers are unchecked, and the gaps weren't scored.", "properties": {"barrier for electrons": {"bar": "missed, with only four measured junctions against the six needed, which were 0.18 eV off on barriers that average 0.33", "least_change_taken_as_resolved": "0.35 eV"}, "barrier for holes": {"bar": "missed, with an error in a change of 0.25 eV, or 0.09 without one junction with scandium, where predicting no change has 0.17 and the bar is half of that", "least_change_taken_as_resolved": "0.35 eV"}}, "failed": {"barrier for holes, counting one junction with scandium, which was then left out of the family": "an error in a change of 0.25 eV, against a bar of 0.09 and 0.17 for predicting no change"}}, "limits": "The atoms are at rest and the interfaces abrupt. Each layer is taken as coherent and uniform, whether or not it could be grown so. This method's gaps are mostly too small, by up to about 0.3 eV in cubic III–V compounds, 0.5 in cubic II–VI ones and 0.9 in ZnO, so it can close a narrow gap that is really open. On this polar face the layers' polarisation gives them fields. The barriers are the steps at the interfaces, without those. An alloy's small cell can split its top valence bands without any strain, which lifts its valence edge. The small cell also mixes the valleys, so the conduction edge can lie 0.3 eV above the cell's lowest level, and is then uncertain by about 0.1. The line-up is the mean over two cuts of the alloy's cell, of which the first is shown.", "definition": "A barrier is the step in energy that a carrier meets in passing from the first layer into the second, as the mean of the superlattice's two interfaces. For electrons it is the second layer's conduction edge less the first's, and for holes the first layer's valence edge less the second's.", "barriers_eV": {"HSE06": {"electrons": 0.945, "holes": 0.689}, "HSE06 with spin–orbit coupling": {"electrons": 0.945, "holes": 0.688}}, "alignment_as_calculated": "of type I, with both carriers in the first layer", "fields_along_0001_in_the_superlattices_layers_MV_per_cm": [-3.8, 3.8], "first_layer": {"material": "Al0.1875Ga0.8125N", "cell": "one special quasirandom structure of 32 atoms", "unstrained_a_by_Vegards_law_A": 3.167, "mean_strain_in_plane_percent": -2.05, "strain_along_growth_axis_percent": 1.1, "mean_tensile_stress_in_plane_GPa": -9.9, "mean_bond_lengths_A": {"Al–N": 1.876, "Ga–N": 1.926}, "band_gap_eV": {"HSE06": 3.694, "HSE06 with spin–orbit coupling": 3.693}, "HSE06_valleys_above_conduction_edge_eV": {"Γ": [0.0], "U": [1.72, 1.75, 1.72], "K": [2.28], "M": [2.92, 2.97, 2.92]}, "r2SCAN_splitting_of_top_two_valence_bands_by_strain_and_the_cells_low_symmetry_eV": 0.01, "structure_before_relaxing": {"cell_A": [[6.204, 0.0, 0.0], [-3.102, 5.373, 0.0], [0.0, 0.0, 10.413]], "symbols": ["Al", "N", "Ga", "N", "Ga", "N", "Ga", "N", "Ga", "N", "Ga", "N", "Ga", "N", "Ga", "N", "Al", "N", "Ga", "N", "Ga", "N", "Ga", "N", "Ga", "N", "Al", "N", "Ga", "N", "Ga", "N"], "positions_A": [[-0.0, 1.791, 1.302], [-0.0, 1.791, 3.254], [1.551, 0.895, 3.905], [1.551, 0.895, 0.651], [-0.0, 1.791, 6.508], [-0.0, 1.791, 8.46], [1.551, 0.895, 9.111], [1.551, 0.895, 5.857], [-1.551, 4.477, 1.302], [-1.551, 4.477, 3.254], [-0.0, 3.582, 3.905], [-0.0, 3.582, 0.651], [-1.551, 4.477, 6.508], [-1.551, 4.477, 8.46], [-0.0, 3.582, 9.111], [-0.0, 3.582, 5.857], [3.102, 1.791, 1.302], [3.102, 1.791, 3.254], [4.653, 0.895, 3.905], [4.653, 0.895, 0.651], [3.102, 1.791, 6.508], [3.102, 1.791, 8.46], [4.653, 0.895, 9.111], [4.653, 0.895, 5.857], [1.551, 4.477, 1.302], [1.551, 4.477, 3.254], [3.102, 3.582, 3.905], [3.102, 3.582, 0.651], [1.551, 4.477, 6.508], [1.551, 4.477, 8.46], [3.102, 3.582, 9.111], [3.102, 3.582, 5.857]]}, "structure_after_relaxing": {"cell_A": [[6.204, 0.0, 0.0], [-3.102, 5.373, 0.0], [0.0, 0.0, 10.397]], "symbols": ["Al", "N", "Ga", "N", "Ga", "N", "Ga", "N", "Ga", "N", "Ga", "N", "Ga", "N", "Ga", "N", "Al", "N", "Ga", "N", "Ga", "N", "Ga", "N", "Ga", "N", "Al", "N", "Ga", "N", "Ga", "N"], "positions_A": [[-0.0, 1.789, 1.3], [-0.0, 1.792, 3.18], [1.552, 0.903, 3.887], [1.554, 0.933, 0.688], [0.0, 1.788, 6.511], [-0.0, 1.788, 8.449], [1.553, 0.898, 9.13], [1.551, 0.898, 5.828], [-1.553, 4.476, 1.319], [-1.584, 4.458, 3.262], [-0.0, 3.575, 3.899], [0.0, 3.545, 0.663], [-1.558, 4.475, 6.495], [-1.553, 4.481, 8.443], [-0.0, 3.583, 9.116], [0.0, 3.579, 5.839], [3.102, 1.792, 1.312], [3.102, 1.831, 3.203], [4.652, 0.903, 3.887], [4.65, 0.933, 0.688], [3.102, 1.796, 6.498], [3.102, 1.791, 8.438], [4.651, 0.898, 9.13], [4.653, 0.898, 5.828], [1.553, 4.476, 1.319], [1.585, 4.458, 3.262], [3.102, 3.574, 3.89], [3.102, 3.542, 0.659], [1.558, 4.475, 6.495], [1.553, 4.481, 8.443], [3.102, 3.58, 9.119], [3.102, 3.579, 5.778]]}}, "second_layer": {"material": "Al0.875Ga0.125N", "cell": "one special quasirandom structure of 32 atoms", "unstrained_a_by_Vegards_law_A": 3.112, "mean_strain_in_plane_percent": -0.32, "strain_along_growth_axis_percent": 0.25, "mean_tensile_stress_in_plane_GPa": -1.5, "mean_bond_lengths_A": {"Al–N": 1.886, "Ga–N": 1.937}, "band_gap_eV": {"HSE06": 5.328, "HSE06 with spin–orbit coupling": 5.327}, "HSE06_valleys_above_conduction_edge_eV": {"Γ": [0.0], "U": [0.86, 0.86, 0.86], "K": [1.01], "M": [1.7, 1.74, 1.7]}, "r2SCAN_splitting_of_top_two_valence_bands_by_strain_and_the_cells_low_symmetry_eV": 0.08, "structure_before_relaxing": {"cell_A": [[6.204, 0.0, 0.0], [-3.102, 5.373, 0.0], [0.0, 0.0, 10.011]], "symbols": ["Al", "N", "Al", "N", "Al", "N", "Al", "N", "Al", "N", "Al", "N", "Al", "N", "Al", "N", "Al", "N", "Al", "N", "Al", "N", "Ga", "N", "Al", "N", "Al", "N", "Ga", "N", "Al", "N"], "positions_A": [[-0.0, 1.791, 1.251], [-0.0, 1.791, 3.129], [1.551, 0.895, 3.754], [1.551, 0.895, 0.626], [-0.0, 1.791, 6.257], [-0.0, 1.791, 8.134], [1.551, 0.895, 8.76], [1.551, 0.895, 5.631], [-1.551, 4.477, 1.251], [-1.551, 4.477, 3.129], [-0.0, 3.582, 3.754], [-0.0, 3.582, 0.626], [-1.551, 4.477, 6.257], [-1.551, 4.477, 8.134], [-0.0, 3.582, 8.76], [-0.0, 3.582, 5.631], [3.102, 1.791, 1.251], [3.102, 1.791, 3.129], [4.653, 0.895, 3.754], [4.653, 0.895, 0.626], [3.102, 1.791, 6.257], [3.102, 1.791, 8.134], [4.653, 0.895, 8.76], [4.653, 0.895, 5.631], [1.551, 4.477, 1.251], [1.551, 4.477, 3.129], [3.102, 3.582, 3.754], [3.102, 3.582, 0.626], [1.551, 4.477, 6.257], [1.551, 4.477, 8.134], [3.102, 3.582, 8.76], [3.102, 3.582, 5.631]]}, "structure_after_relaxing": {"cell_A": [[6.204, 0.0, 0.0], [-3.102, 5.373, 0.0], [0.0, 0.0, 10.017]], "symbols": ["Al", "N", "Al", "N", "Al", "N", "Al", "N", "Al", "N", "Al", "N", "Al", "N", "Al", "N", "Al", "N", "Al", "N", "Al", "N", "Ga", "N", "Al", "N", "Al", "N", "Ga", "N", "Al", "N"], "positions_A": [[0.008, 1.793, 1.251], [0.006, 1.791, 3.143], [1.551, 0.893, 3.743], [1.551, 0.896, 0.635], [0.003, 1.792, 6.236], [0.034, 1.812, 8.132], [1.551, 0.895, 8.751], [1.551, 0.892, 5.644], [-1.551, 4.479, 1.239], [-1.551, 4.481, 3.133], [-0.004, 3.581, 3.732], [-0.002, 3.58, 0.645], [-1.551, 4.478, 6.247], [-1.551, 4.477, 8.154], [-0.007, 3.579, 8.763], [-0.037, 3.564, 5.622], [3.094, 1.793, 1.251], [3.096, 1.791, 3.143], [4.653, 0.898, 3.729], [4.653, 0.898, 0.707], [3.099, 1.792, 6.236], [3.068, 1.812, 8.132], [4.653, 0.904, 8.773], [4.653, 0.935, 5.626], [1.551, 4.47, 1.249], [1.551, 4.474, 3.148], [3.106, 3.581, 3.732], [3.104, 3.58, 0.645], [1.551, 4.475, 6.242], [1.551, 4.44, 8.191], [3.109, 3.579, 8.763], [3.139, 3.564, 5.622]]}}, "superlattice_before_relaxing": {"cell_A": [[6.204, 0.0, 0.0], [-3.102, 5.373, 0.0], [0.0, 0.0, 30.622]], "symbols": ["Al", "N", "Ga", "N", "Ga", "N", "Ga", "N", "Ga", "N", "Ga", "N", "Ga", "N", "Ga", "N", "Al", "N", "Ga", "N", "Ga", "N", "Ga", "N", "Ga", "N", "Al", "N", "Ga", "N", "Ga", "N", "Al", "N", "Ga", "N", "Ga", "N", "Ga", "N", "Al", "N", "Ga", "N", "Ga", "N", "Al", "N", "Al", "N", "Al", "N", "Al", "N", "Al", "N", "Al", "N", "Al", "N", "Al", "N", "Al", "N", "Al", "N", "Al", "N", "Al", "N", "Ga", "N", "Al", "N", "Al", "N", "Ga", "N", "Al", "N", "Al", "N", "Al", "N", "Al", "N", "Al", "N", "Al", "N", "Al", "N", "Al", "N", "Al", "N"], "positions_A": [[-0.0, 1.789, 1.3], [-0.0, 1.792, 3.18], [1.552, 0.903, 3.887], [1.554, 0.933, 0.688], [0.0, 1.788, 6.511], [-0.0, 1.788, 8.449], [1.553, 0.898, 9.13], [1.551, 0.898, 5.828], [-1.553, 4.476, 1.319], [-1.584, 4.458, 3.262], [-0.0, 3.575, 3.899], [0.0, 3.545, 0.663], [-1.558, 4.475, 6.495], [-1.553, 4.481, 8.443], [-0.0, 3.583, 9.116], [0.0, 3.579, 5.839], [3.102, 1.792, 1.312], [3.102, 1.831, 3.203], [4.652, 0.903, 3.887], [4.65, 0.933, 0.688], [3.102, 1.796, 6.498], [3.102, 1.791, 8.438], [4.651, 0.898, 9.13], [4.653, 0.898, 5.828], [1.553, 4.476, 1.319], [1.585, 4.458, 3.262], [3.102, 3.574, 3.89], [3.102, 3.542, 0.659], [1.558, 4.475, 6.495], [1.553, 4.481, 8.443], [3.102, 3.58, 9.119], [3.102, 3.579, 5.778], [-0.0, 1.789, 11.697], [-0.0, 1.792, 13.578], [1.552, 0.903, 14.284], [1.554, 0.933, 11.086], [-1.553, 4.476, 11.717], [-1.584, 4.458, 13.659], [-0.0, 3.575, 14.297], [0.0, 3.545, 11.061], [3.102, 1.792, 11.71], [3.102, 1.831, 13.6], [4.652, 0.903, 14.284], [4.65, 0.933, 11.086], [1.553, 4.476, 11.717], [1.585, 4.458, 13.659], [3.102, 3.574, 14.287], [3.102, 3.542, 11.056], [0.008, 1.793, 16.847], [0.006, 1.791, 18.739], [1.551, 0.893, 19.339], [1.551, 0.896, 16.231], [0.003, 1.792, 21.832], [0.034, 1.812, 23.728], [1.551, 0.895, 24.347], [1.551, 0.892, 21.24], [-1.551, 4.479, 16.835], [-1.551, 4.481, 18.729], [-0.004, 3.581, 19.328], [-0.002, 3.58, 16.241], [-1.551, 4.478, 21.843], [-1.551, 4.477, 23.75], [-0.007, 3.579, 24.359], [-0.037, 3.564, 21.218], [3.094, 1.793, 16.847], [3.096, 1.791, 18.739], [4.653, 0.898, 19.325], [4.653, 0.898, 16.303], [3.099, 1.792, 21.832], [3.068, 1.812, 23.728], [4.653, 0.904, 24.369], [4.653, 0.935, 21.222], [1.551, 4.47, 16.845], [1.551, 4.474, 18.744], [3.106, 3.581, 19.328], [3.104, 3.58, 16.241], [1.551, 4.475, 21.839], [1.551, 4.44, 23.787], [3.109, 3.579, 24.359], [3.139, 3.564, 21.218], [0.008, 1.793, 26.865], [0.006, 1.791, 28.757], [1.551, 0.893, 29.357], [1.551, 0.896, 26.248], [-1.551, 4.479, 26.852], [-1.551, 4.481, 28.747], [-0.004, 3.581, 29.346], [-0.002, 3.58, 26.258], [3.094, 1.793, 26.865], [3.096, 1.791, 28.757], [4.653, 0.898, 29.342], [4.653, 0.898, 26.32], [1.551, 4.47, 26.862], [1.551, 4.474, 28.761], [3.106, 3.581, 29.346], [3.104, 3.58, 26.258]]}, "superlattice_after_relaxing": {"cell_A": [[6.204, 0.0, 0.0], [-3.102, 5.373, 0.0], [0.0, 0.0, 30.622]], "symbols": ["Al", "N", "Ga", "N", "Ga", "N", "Ga", "N", "Ga", "N", "Ga", "N", "Ga", "N", "Ga", "N", "Al", "N", "Ga", "N", "Ga", "N", "Ga", "N", "Ga", "N", "Al", "N", "Ga", "N", "Ga", "N", "Al", "N", "Ga", "N", "Ga", "N", "Ga", "N", "Al", "N", "Ga", "N", "Ga", "N", "Al", "N", "Al", "N", "Al", "N", "Al", "N", "Al", "N", "Al", "N", "Al", "N", "Al", "N", "Al", "N", "Al", "N", "Al", "N", "Al", "N", "Ga", "N", "Al", "N", "Al", "N", "Ga", "N", "Al", "N", "Al", "N", "Al", "N", "Al", "N", "Al", "N", "Al", "N", "Al", "N", "Al", "N", "Al", "N"], "positions_A": [[-0.001, 1.789, 1.276], [-0.0, 1.791, 3.166], [1.552, 0.903, 3.866], [1.553, 0.932, 0.661], [0.0, 1.787, 6.497], [0.0, 1.787, 8.448], [1.553, 0.897, 9.124], [1.551, 0.898, 5.82], [-1.554, 4.475, 1.301], [-1.585, 4.457, 3.252], [0.0, 3.574, 3.879], [-0.001, 3.546, 0.639], [-1.558, 4.475, 6.482], [-1.553, 4.48, 8.442], [-0.0, 3.582, 9.109], [0.0, 3.578, 5.831], [3.103, 1.793, 1.285], [3.102, 1.831, 3.187], [4.652, 0.903, 3.867], [4.651, 0.933, 0.655], [3.102, 1.795, 6.485], [3.102, 1.789, 8.437], [4.651, 0.897, 9.124], [4.653, 0.898, 5.82], [1.554, 4.476, 1.297], [1.585, 4.457, 3.25], [3.102, 3.573, 3.872], [3.103, 3.543, 0.63], [1.558, 4.475, 6.482], [1.553, 4.48, 8.442], [3.102, 3.579, 9.112], [3.102, 3.578, 5.771], [-0.0, 1.788, 11.697], [-0.0, 1.79, 13.587], [1.551, 0.903, 14.292], [1.554, 0.932, 11.092], [-1.553, 4.475, 11.716], [-1.585, 4.456, 13.671], [0.0, 3.574, 14.303], [-0.0, 3.544, 11.066], [3.102, 1.791, 11.709], [3.102, 1.831, 13.611], [4.652, 0.902, 14.292], [4.65, 0.932, 11.092], [1.553, 4.474, 11.715], [1.585, 4.457, 13.671], [3.102, 3.573, 14.296], [3.102, 3.54, 11.062], [0.001, 1.789, 16.848], [0.002, 1.789, 18.734], [1.552, 0.893, 19.336], [1.55, 0.898, 16.25], [0.003, 1.793, 21.838], [0.035, 1.813, 23.732], [1.551, 0.897, 24.363], [1.552, 0.893, 21.235], [-1.557, 4.475, 16.828], [-1.554, 4.479, 18.719], [-0.004, 3.582, 19.325], [0.001, 3.577, 16.26], [-1.551, 4.478, 21.85], [-1.551, 4.478, 23.755], [-0.007, 3.579, 24.376], [-0.037, 3.565, 21.213], [3.101, 1.795, 16.835], [3.1, 1.792, 18.727], [4.652, 0.898, 19.331], [4.654, 0.898, 16.254], [3.099, 1.793, 21.841], [3.068, 1.813, 23.734], [4.654, 0.905, 24.384], [4.652, 0.935, 21.223], [1.557, 4.474, 16.833], [1.554, 4.477, 18.731], [3.106, 3.581, 19.33], [3.101, 3.577, 16.2], [1.55, 4.474, 21.85], [1.551, 4.44, 23.795], [3.109, 3.58, 24.376], [3.139, 3.564, 21.216], [0.007, 1.794, 26.89], [0.004, 1.791, 28.779], [1.552, 0.898, 29.389], [1.551, 0.897, 26.262], [-1.551, 4.481, 26.879], [-1.55, 4.482, 28.774], [-0.0, 3.582, 29.376], [-0.003, 3.581, 26.273], [3.095, 1.793, 26.888], [3.098, 1.79, 28.774], [4.652, 0.899, 29.379], [4.653, 0.899, 26.331], [1.551, 4.472, 26.885], [1.55, 4.478, 28.778], [3.102, 3.581, 29.372], [3.105, 3.581, 26.273]]}, "run_times": ["r²SCAN+rVV10 relaxation of a strained layer in VASP, 2 runs (32 atoms): 736 to 1,366 s each on 16 vCPUs (AMD EPYC).", "r²SCAN and HSE06 levels of a strained layer in VASP, 2 runs (32 atoms): 827 to 1,935 s each on 16 vCPUs (Intel Xeon).", "r²SCAN levels of a strained layer, without and with spin–orbit coupling, in VASP, 2 runs (32 atoms): 411 to 1,033 s each on 16 vCPUs (AMD EPYC, Intel Xeon).", "r²SCAN relaxation of the superlattice in VASP, 2 runs (96 atoms): 850 to 1,576 s each on 60 vCPUs (AMD EPYC, Intel Xeon)."]}